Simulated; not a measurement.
{"formula": "Pd2Cu2Au3", "space_group": "C2/m", "property": "optical response and colour of a metal", "method": {"name": "r²SCAN", "program": "dft", "known_error": "In our tests on 21 metals, its reflectance near 633 nm missed the measured one by 4 percentage points in the median, but by 19 to 28 in copper, TiN and AuAl₂, and in an earlier test by 38 in VN."}, "notes": ["The spectrum is that of independent particles, without local fields or spin–orbit coupling. The free electrons' damping isn't calculated, but taken as 0.1 eV. The transitions between bands are smeared by 0.1 eV, and their lifetimes, which would smooth peaks and dips, are left out.", "A reflectance is a flat surface's at normal incidence, and the colour is that of its mirror reflection in daylight. They and ε are means over polarisations. The film is free-standing and has that mean ε, and the sunlight is AM1.5G. The sphere is far smaller than the wavelength, and a value for a range is a mean over photon energy.", "r²SCAN puts the filled d bands of Cu and Au too high, so any transitions from them begin too low, in a true metal by some tenths of an eV.", "The lowest plasmon is taken as the first energy at which ε₁ rises through zero with an ε₂ under 2, or under 5 if that zero is sharp."], "values": {"unscreened_plasma_energy_of_free_electrons_eV": 5.92, "least_unscreened_plasma_energy_over_polarisations_eV": 5.44, "polarisation_of_plasmon_and_onset": "in the direction in which the crystal conducts best", "lowest_plasmon_eV": null, "interband_onset_eV": null, "reflectance_percent": {"450 nm": 52, "550 nm": 58, "633 nm": 62, "650 nm": 62}, "permittivity_at_633_nm": {"ε1": -8.0, "ε2": 15}, "interband_ε2": {"0.5 eV": 74, "0.75 eV": 32, "1 eV": 21, "1.25 eV": 21, "1.5 eV": 19, "2 eV": 14, "3 eV": 10, "5 eV": 5.1}, "plasmonic_quality_−ε1/ε2_at_633_nm": 0.53, "colour_CIELAB": {"L*": 81, "a*": 1, "b*": 5, "C*": 5}, "sunlight_absorbed_by_an_opaque_piece_percent": 33, "daylight_through_a_10_nm_film_percent": 30, "width_of_hyperbolic_range_eV": 0.0, "absorption_of_a_small_sphere_in_water_um2_per_um3": {"400 to 700 nm": 21, "700 to 1350 nm": 5.1}, "mean_interband_ε2_from_800_to_2500_nm": 28}, "structure": {"cell": {"a": 8.701, "b": 3.933, "c": 6.271, "beta": 99.06}, "sites": [["Pd", "4i", 0.4216, 0, 0.2702], ["Cu", "4i", 0.2855, 0, 0.8605], ["Au", "2a", 0, 0, 0], ["Au", "4i", 0.1427, 0, 0.4287]], "relaxed_in": "r²SCAN", "starting_structure": "a calculated one from the Alexandria database"}, "ground_state": {"method": "r²SCAN", "program": "dft", "energy_above_hull_meV_per_atom": 23, "magnetic_order": "none"}, "notes_on_the_results": {"notes": ["The free electrons' plasma energy is 5.92 eV (6.6 nearly perpendicular to the bc plane, 5.6 along b and 5.4 at 10° from c). The plasmon is given for light polarised in the direction in which the crystal conducts best. That polarisation's ε₁ first rises through zero at 6.25 eV, but with an ε₂ of 4.0 that is too damped to count as a plasmon. With such a loss a zero counts only if its width is under a fifth of its energy, and this one's width is more than that energy. That polarisation has no plasmon up to 24 eV.", "For light polarised in the direction in which the crystal conducts best, the ε₂ of the transitions between bands is already over 1 at 0.3 eV, the lowest energy that is looked at, so no onset is given.", "At 633 nm, depending on the polarisation, the reflectance runs from 60 to 63%, a contrast of 2 points by the unrounded values.", "The absorption of a small sphere of it in water has no strong, clear peak between 0.5 and 5 eV, but rises to 84 μm² per μm³ by 5 eV. The sphere's plasmon needs ε₁ near −3.5 and a small ε₂.", "From 6.92 eV to 7.75 eV, ε₁ is negative for one polarisation and positive for another, and that is the widest of several such stretches. But to count as hyperbolic it has to be larger in size than ε₂ in both, and no such range is 0.05 eV wide. Within that stretch it comes nearest at 7.12 eV, where ε is −0.05 + 3.8i at 35° from c and 0.36 + 3.8i at 26° from a."]}, "run_times": {"this_property": ["r²SCAN single point with independent-particle optics (7 atoms, 576 k-points, 110 bands, k·p interpolation between the k-points): 2.1 min on 4 vCPUs (AMD EPYC)."]}}